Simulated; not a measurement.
{"formula": "FeSe2", "space_group": "Pnnm", "property": "the elastic constants, and the bulk, shear and Young's moduli", "method": {"name": "small strains, starting from the crystal as relaxed in PBE+U (U = 3.5 eV on Fe)", "program": "our DFT code", "run_in": "PBE+U", "as_run": ["Our DFT code strained the relaxed crystal, in PBE+U."], "in_general": "The cell is strained slightly along each independent direction, its atoms are relaxed, and the elastic constants are read from the stresses, in the ground state's own method and magnetic order. The moduli are Hill's means for a dense polycrystal at 0 K. They say how a perfect crystal gives at first, and nothing of when it yields or breaks. Our DFT code, VASP or ABINIT gives the forces and stresses, and our own scripts fit the constants to them. Outside our DFT code they also relax the atoms, and they correct VASP's stress for its cutoff."}, "notes": ["Our DFT code strained the relaxed crystal, in PBE+U."], "values": {"bulk_modulus_in_GPa": 55, "shear_modulus_in_GPa": 28, "Young's_modulus_in_GPa": 72}, "structure": {"cell": {"a": 5.162, "b": 6.315, "c": 3.966}, "sites": [["Fe", "2a", 0, 0, 0], ["Se", "4g", 0.185, 0.3829, 0]], "relaxed_in": "PBE+U (U = 3.5 eV on Fe)", "starting_structure": "a measured one from the Crystallography Open Database"}, "notes_on_the_results": {"notes": ["Elastic constants in GPa (atoms relaxed under strains of about 2%, x along a and y in the plane of a and b): C₁₁ = 125, C₁₂ = 35.8, C₁₃ = 32.1, C₂₂ = 108, C₂₃ = 31.9, C₃₃ = 73.6, C₄₄ = 20.7, C₅₅ = 18.1, C₆₆ = 43.2.", "A polycrystal, by Hill's mean: bulk modulus 54.7 GPa, shear modulus 28.3 GPa, Young's modulus 72.4 GPa, Poisson's ratio 0.28."]}, "run_times": {"this_calculation": ["Our DFT code, PBE+U relaxation in a fixed cell for the elastic constants, 7 runs (6 atoms, 2,431 k-points, spin-polarised): from 93 s (2 steps) to 17 min (5 steps) on 16 vCPUs, summing to 50 min."]}}